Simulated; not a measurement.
{"material": "amorphous SrTiO₃ on 4H-SiC", "family": "amorphous insulators on GaN and silicon carbide", "design": {"channel": "4H-SiC", "host": "Sr", "guest": "Ti", "share": 0.5, "nitrogen": 0}, "what": "one cell of amorphous SrTiO₃", "formula": "Sr21Ti21O63", "method": "Quenched from the melt with the learned potential PET-MAD, which also gave the vibrations, and relaxed with its cell in r²SCAN (our DFT code). The gap with vibrations is from one snapshot, so its difference from the gap at rest is noisy. A gap is at Γ. It passes over one filled level for every 20 anions, and up to as many empty ones that are spread over fewer than ten atoms. The optical permittivity is from r²SCAN in VASP.", "check_against_measurements": {"summary": "Barriers for holes were compared with 18 photoemission values from three groups, mostly of simple oxides on GaN. A change of insulator within one group's values was 0.63 eV off, against 1.03 eV for predicting no change, but among the metal oxides alone it was hardly better than predicting no change. Barriers for electrons failed the same check (1.6 eV off, no better than no change), and oxynitrides, the interface's own dipole and the other properties are unchecked.", "properties": {"barrier for holes": {"bar": "missed, with an error in a change of 0.63 eV, where 0.5 was allowed and predicting no change gives 1.03", "least_change_taken_as_resolved": "0.65 eV"}}, "failed": {"barrier for electrons": "an error in a change of 1.63 eV, against a bar of 0.50 and 1.60 for predicting no change"}}, "known_limit": "Against 12 measured cases on GaN and SiC, ten of this method's conduction edges were within about 0.8 eV, as often high as low. MgO's was about 3 eV too low, and that of an oxide of Al and Ti 1.5 eV too high. So a change in the barrier for electrons between insulators was no better than predicting none.", "caveats": ["By our own rule, a cell is partly crystallised if its cations' strongest Bragg peak is over half a perfect crystal's. Glassy ones have 0.15 to 0.4 of it, and some lie between.", "The hybrid's gaps of these glasses can miss those of real films by about 2 eV either way. Silica's is 9.9 eV against a measured 8.9 (Afanas'ev and Stesmans, 2000), and MgO's barriers on GaN are 2.3 eV for holes and 0.1 for electrons, against a measured 1.2 and 2.8 (Supardan and colleagues, 2019)."], "quench_ps": 13.8, "partly_crystallised": false, "density_g_cm3": 3.804, "optical_permittivity_zz": 3.48, "gap_ev": {"r2scan": 3.809, "hse06": 4.995, "dielectric_dependent_pbe0": 6.03, "dielectric_dependent_pbe0_with_vibrations": 5.505}, "cations": {"Sr": {"anions_around": 6.619, "median_bond_angstrom": 2.582}, "Ti": {"anions_around": 4.81, "median_bond_angstrom": 1.875}}, "largest_force_left_ev_angstrom": 0.032, "structure_from_learned_potential": {"lattice_angstrom": [[11.945, 0.0, 0.0], [0.0, 11.945, 0.0], [0.0, 0.0, 11.945]], "sites_fractional": [["O", 0.2275, 0.6272, 0.8437], ["O", 0.3193, 0.4192, 0.9117], ["O", 0.8251, 0.8035, 0.8208], ["O", 0.0549, 0.7573, 0.9314], ["O", 0.5553, 0.4277, 0.8664], ["O", 0.8289, 0.7588, 0.4448], ["Ti", 0.8815, 0.2091, 0.0707], ["Ti", 0.1462, 0.9701, 0.4468], ["Ti", 0.4733, 0.8639, 0.6815], ["O", 0.9099, 0.4495, 0.3826], ["Sr", 0.7298, 0.2287, 0.435], ["O", 0.192, 0.0358, 0.8605], ["O", 0.4298, 0.3759, 0.137], ["Ti", 0.4389, 0.0519, 0.4334], ["Ti", 0.2324, 0.7056, 0.7175], ["O", 0.7923, 0.0644, 0.3326], ["Sr", 0.8912, 0.6172, 0.8823], ["Ti", 0.4231, 0.1579, 0.0646], ["O", 0.9396, 0.8979, 0.2589], ["O", 0.0948, 0.7096, 0.1421], ["Sr", 0.2216, 0.3892, 0.0827], ["Sr", 0.9558, 0.5556, 0.1751], ["Sr", 0.2576, 0.964, 0.1788], ["O", 0.0869, 0.048, 0.3318], ["O", 0.4579, 0.8906, 0.5352], ["O", 0.384, 0.7359, 0.6878], ["Sr", 0.3031, 0.1253, 0.7092], ["O", 0.8211, 0.6641, 0.076], ["O", 0.4099, 0.9661, 0.78], ["O", 0.4313, 0.9998, 0.0524], ["Sr", 0.6536, 0.0064, 0.1772], ["O", 0.6576, 0.7994, 0.2214], ["O", 0.6902, 0.8461, 0.0032], ["O", 0.5752, 0.6049, 0.0913], ["Ti", 0.6787, 0.7943, 0.8524], ["O", 0.9958, 0.9117, 0.4962], ["Sr", 0.6366, 0.5278, 0.7045], ["O", 0.9861, 0.6545, 0.3554], ["O", 0.9367, 0.2167, 0.3888], ["Sr", 0.036, 0.2178, 0.5769], ["O", 0.0194, 0.4317, 0.6328], ["O", 0.4168, 0.2011, 0.3521], ["O", 0.5998, 0.423, 0.5285], ["Ti", 0.6781, 0.7179, 0.0999], ["Sr", 0.2059, 0.2148, 0.328], ["Sr", 0.1929, 0.4257, 0.744], ["Sr", 0.4047, 0.3227, 0.5225], ["O", 0.1388, 0.8321, 0.7293], ["O", 0.9957, 0.1924, 0.1907], ["O", 0.8247, 0.2916, 0.6053], ["Ti", 0.8722, 0.4321, 0.6332], ["O", 0.2886, 0.174, 0.1292], ["Sr", 0.344, 0.7245, 0.4708], ["Ti", 0.5861, 0.4944, 0.4002], ["O", 0.205, 0.3173, 0.5024], ["O", 0.6195, 0.8356, 0.7057], ["O", 0.8217, 0.4488, 0.776], ["O", 0.1325, 0.2322, 0.7695], ["O", 0.6301, 0.3567, 0.2948], ["O", 0.7208, 0.571, 0.3407], ["O", 0.5614, 0.0066, 0.3636], ["O", 0.379, 0.3287, 0.7169], ["Ti", 0.1316, 0.8892, 0.8754], ["Sr", 0.634, 0.8154, 0.4185], ["O", 0.0652, 0.5278, 0.9963], ["O", 0.2408, 0.5945, 0.3347], ["O", 0.4902, 0.8033, 0.9054], ["O", 0.4543, 0.1252, 0.5619], ["Ti", 0.9262, 0.0656, 0.2729], ["O", 0.7507, 0.2368, 0.0002], ["Sr", 0.9063, 0.8643, 0.0465], ["Ti", 0.396, 0.912, 0.9266], ["O", 0.1426, 0.8126, 0.3854], ["Ti", 0.054, 0.1263, 0.8429], ["O", 0.1653, 0.054, 0.5666], ["O", 0.9727, 0.2126, 0.9459], ["O", 0.4382, 0.1982, 0.9178], ["Ti", 0.1849, 0.7153, 0.2688], ["Ti", 0.9569, 0.3256, 0.2828], ["O", 0.9463, 0.1073, 0.7349], ["O", 0.4444, 0.434, 0.354], ["Sr", 0.8035, 0.241, 0.8088], ["O", 0.2066, 0.6136, 0.6057], ["Ti", 0.4315, 0.3406, 0.8559], ["O", 0.2977, 0.9946, 0.384], ["O", 0.2604, 0.85, 0.9688], ["O", 0.6677, 0.6486, 0.8632], ["O", 0.3155, 0.7806, 0.2396], ["O", 0.5425, 0.1873, 0.154], ["Sr", 0.1148, 0.491, 0.4525], ["Sr", 0.9362, 0.9091, 0.6889], ["Ti", 0.9615, 0.8125, 0.3837], ["Sr", 0.4376, 0.6026, 0.932], ["O", 0.8619, 0.3541, 0.1582], ["Sr", 0.4177, 0.5942, 0.2215], ["Ti", 0.1538, 0.6478, 0.001], ["O", 0.0948, 0.3855, 0.2588], ["O", 0.0021, 0.9664, 0.8964], ["O", 0.281, 0.596, 0.0694], ["Ti", 0.4866, 0.3082, 0.2608], ["Sr", 0.655, 0.3977, 0.0785], ["O", 0.8546, 0.0601, 0.1197], ["Ti", 0.8432, 0.5939, 0.4212], ["O", 0.5199, 0.6339, 0.4218], ["O", 0.8073, 0.5604, 0.5685]]}, "structure_after_r2scan": {"lattice_angstrom": [[11.829, -0.182, -0.029], [-0.182, 11.773, -0.174], [-0.029, -0.174, 12.082]], "sites_fractional": [["O", 0.2257, 0.6274, 0.8446], ["O", 0.3102, 0.4166, 0.9077], ["O", 0.8314, 0.8048, 0.8331], ["O", 0.0527, 0.7535, 0.9338], ["O", 0.5537, 0.4232, 0.8994], ["O", 0.841, 0.7669, 0.4777], ["Ti", 0.884, 0.2028, 0.0659], ["Ti", 0.1573, 0.9782, 0.4312], ["Ti", 0.4844, 0.8747, 0.6846], ["O", 0.8952, 0.4435, 0.3805], ["Sr", 0.74, 0.2587, 0.4238], ["O", 0.1757, 0.0136, 0.7983], ["O", 0.4094, 0.3493, 0.1354], ["Ti", 0.4497, 0.0462, 0.4353], ["Ti", 0.2269, 0.7058, 0.7187], ["O", 0.8011, 0.0937, 0.3222], ["Sr", 0.8829, 0.6098, 0.882], ["Ti", 0.4171, 0.1723, 0.0709], ["O", 0.9271, 0.8966, 0.27], ["O", 0.0839, 0.7041, 0.1416], ["Sr", 0.193, 0.3673, 0.063], ["Sr", 0.9404, 0.5541, 0.178], ["Sr", 0.2631, 0.9596, 0.1708], ["O", 0.1092, 0.0394, 0.3044], ["O", 0.476, 0.8978, 0.5393], ["O", 0.376, 0.7572, 0.6871], ["Sr", 0.3092, 0.129, 0.6985], ["O", 0.8093, 0.6513, 0.0714], ["O", 0.4286, 0.9863, 0.7799], ["O", 0.4454, 0.0091, 0.0547], ["Sr", 0.6536, 0.0121, 0.1722], ["O", 0.6701, 0.8045, 0.2217], ["O", 0.6886, 0.8437, 0.005], ["O", 0.5585, 0.6112, 0.0948], ["Ti", 0.6805, 0.7946, 0.8527], ["O", 0.0053, 0.9376, 0.4916], ["Sr", 0.6224, 0.4922, 0.7207], ["O", 0.9761, 0.6554, 0.3587], ["O", 0.9748, 0.2207, 0.3877], ["Sr", 0.0354, 0.211, 0.583], ["O", 0.0181, 0.426, 0.6454], ["O", 0.4171, 0.1944, 0.3508], ["O", 0.5952, 0.4387, 0.5237], ["Ti", 0.6725, 0.7185, 0.1003], ["Sr", 0.2036, 0.2262, 0.3367], ["Sr", 0.204, 0.4251, 0.7294], ["Sr", 0.4094, 0.3244, 0.5223], ["O", 0.1149, 0.8091, 0.7311], ["O", 0.0032, 0.1943, 0.1843], ["O", 0.8232, 0.2818, 0.6052], ["Ti", 0.8703, 0.4251, 0.6455], ["O", 0.279, 0.1623, 0.1283], ["Sr", 0.3383, 0.7436, 0.4694], ["Ti", 0.5766, 0.5062, 0.3964], ["O", 0.2088, 0.3336, 0.5215], ["O", 0.6326, 0.851, 0.7124], ["O", 0.8116, 0.4323, 0.7846], ["O", 0.1383, 0.2307, 0.7753], ["O", 0.6256, 0.3762, 0.2904], ["O", 0.7172, 0.5909, 0.3587], ["O", 0.5717, 0.0069, 0.3622], ["O", 0.4123, 0.3443, 0.7186], ["Ti", 0.1321, 0.8864, 0.8811], ["Sr", 0.6424, 0.812, 0.4147], ["O", 0.0472, 0.5181, 0.9952], ["O", 0.2295, 0.5955, 0.3391], ["O", 0.4931, 0.8117, 0.8975], ["O", 0.4663, 0.132, 0.5589], ["Ti", 0.9341, 0.0679, 0.2665], ["O", 0.7497, 0.2195, 0.9968], ["Sr", 0.9092, 0.8579, 0.0518], ["Ti", 0.4109, 0.9297, 0.9227], ["O", 0.135, 0.8107, 0.3896], ["Ti", 0.0594, 0.1155, 0.839], ["O", 0.1889, 0.0878, 0.53], ["O", 0.9738, 0.2113, 0.9433], ["O", 0.4146, 0.1934, 0.9208], ["Ti", 0.1736, 0.7117, 0.27], ["Ti", 0.9635, 0.3246, 0.2792], ["O", 0.9478, 0.0842, 0.739], ["O", 0.4343, 0.4309, 0.3518], ["Sr", 0.8049, 0.2194, 0.8081], ["O", 0.2083, 0.6106, 0.605], ["Ti", 0.4281, 0.3392, 0.8663], ["O", 0.3138, 0.9649, 0.3873], ["O", 0.2684, 0.8733, 0.9606], ["O", 0.6598, 0.6459, 0.8496], ["O", 0.3052, 0.7741, 0.2341], ["O", 0.5494, 0.1955, 0.1559], ["Sr", 0.1089, 0.4934, 0.4608], ["Sr", 0.9236, 0.881, 0.6684], ["Ti", 0.9624, 0.8198, 0.3925], ["Sr", 0.4292, 0.6084, 0.935], ["O", 0.8617, 0.3471, 0.1553], ["Sr", 0.3985, 0.5841, 0.2208], ["Ti", 0.1422, 0.6377, 0.0008], ["O", 0.0961, 0.3958, 0.2574], ["O", 0.0389, 0.9831, 0.9494], ["O", 0.2677, 0.5846, 0.0662], ["Ti", 0.4827, 0.3051, 0.2618], ["Sr", 0.6594, 0.3877, 0.0782], ["O", 0.8608, 0.0523, 0.1183], ["Ti", 0.845, 0.5938, 0.4342], ["O", 0.5054, 0.6434, 0.4085], ["O", 0.8194, 0.556, 0.5809]]}, "run_times": ["r²SCAN and HSE06 on the channel's crystal in our DFT code (8 atoms): 8 s on 16 vCPUs (Intel Xeon).", "melt, quench and vibrations of the glass with PET-MAD, 6 runs (105 atoms): 3,037 to 3,179 s each on 4 vCPUs (AMD EPYC).", "r²SCAN relaxation of the glass in our DFT code, 6 runs (105 atoms): 158 to 1,038 s each on 16 vCPUs (AMD EPYC, Intel Xeon).", "levels of the glass in our DFT code, once with HSE06 and twice with dielectric-dependent PBE0, 6 runs (105 atoms): 430 to 1,844 s each on 16 vCPUs (AMD EPYC, Intel Xeon).", "melt and quench of the insulator on the channel with PET-MAD, 10 runs (275 atoms): 987 to 1,497 s each on 16 vCPUs (AMD EPYC).", "r²SCAN relaxation of the stack in our DFT code, 10 runs (371 atoms): 227 to 561 s each on 16 vCPUs (AMD EPYC, Intel Xeon)."]}